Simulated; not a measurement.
{"formula": "C14H11N2NdO11", "space_group": "P-1", "property": "refractive index and optical absorption", "method": {"name": "r²SCAN+rVV10 by independent particles, moved to HSE06's gap, without excitons, local fields, phonons or spin–orbit coupling", "program": "our DFT code", "known_error": "We have no test with 4f electrons held in the core, and in our tests on 54 other crystals with direct gaps over 1.2 eV, it missed the refractive index measured below the gap by 3% on average."}, "notes": ["The onsets share the error of HSE06's gap. In our tests on six semiconductors with 4f electrons in the core, HSE06's gap was narrower than the measured one, mostly an edge of absorption, by 0.35 eV on average and by up to 0.6.", "Coordinates of k are in the reciprocal axes of the conventional cell.", "The remaining notes are on the crystal's structure and ground state.", "Nd is calculated as trivalent, with its 4f electrons held in the core, so their moment and levels are left out. Its PAW file is pslibrary's, regenerated with an added f projector that was set by agreement with VASP.", "The gap in r²SCAN+rVV10 is usually too narrow, but the 4f levels that are left out, above all Pr's and Tb's, can really lie inside a wide gap, and make the real one narrower still."], "caution": "The crystal's structure or ground state is in some doubt; see the notes after the results.", "structure": {"cell": {"a": 9.017, "b": 9.281, "c": 9.221, "alpha": 85.65, "beta": 90.58, "gamma": 84.86}, "sites": [["N", "2i", 0.1231, 0.1652, 0.1677], ["N", "2i", 0.1355, 0.8784, 0.7199], ["H", "2i", 0.0139, 0.6609, 0.5266], ["H", "2i", 0.1332, 0.4024, 0.4149], ["H", "2i", 0.3025, 0.2428, 0.6766], ["H", "2i", 0.3167, 0.5058, 0.5383], ["H", "2i", 0.3218, 0.5844, 0.3327], ["H", "2i", 0.3274, 0.6763, 0.0656], ["H", "2i", 0.403, 0.3849, 0.4465], ["H", "2i", 0.4232, 0.6532, 0.9306], ["H", "2i", 0.4349, 0.0231, 0.5799], ["H", "2i", 0.4582, 0.8805, 0.1882], ["H", "2i", 0.4901, 0.1394, 0.1048], ["Nd", "2i", 0.0948, 0.6282, 0.8526], ["C", "2i", 0.057, 0.2641, 0.8246], ["C", "2i", 0.0542, 0.9984, 0.7556], ["C", "2i", 0.1029, 0.0273, 0.2099], ["C", "2i", 0.1183, 0.1315, 0.7526], ["C", "2i", 0.2207, 0.7769, 0.3044], ["C", "2i", 0.2261, 0.9225, 0.2259], ["C", "2i", 0.2555, 0.1392, 0.6858], ["C", "2i", 0.2585, 0.2046, 0.1359], ["C", "2i", 0.2719, 0.3644, 0.1], ["C", "2i", 0.2697, 0.886, 0.6621], ["C", "2i", 0.3299, 0.0173, 0.6341], ["C", "2i", 0.3528, 0.7445, 0.6274], ["C", "2i", 0.3645, 0.9621, 0.1812], ["C", "2i", 0.3826, 0.1048, 0.1357], ["O", "2i", 0.0369, 0.3716, 0.3862], ["O", "2i", 0.0402, 0.7508, 0.08], ["O", "2i", 0.1143, 0.3795, 0.7872], ["O", "2i", 0.1353, 0.7565, 0.4042], ["O", "2i", 0.1492, 0.445, 0.0764], ["O", "2i", 0.2981, 0.6286, 0.6743], ["O", "2i", 0.3156, 0.4592, 0.4456], ["O", "2i", 0.322, 0.678, 0.2638], ["O", "2i", 0.3274, 0.7003, 0.9609], ["O", "2i", 0.3967, 0.409, 0.0961], ["O", "2i", 0.4678, 0.752, 0.5546]], "relaxed_in": "r²SCAN+rVV10", "starting_structure": "a measured one from the Crystallography Open Database"}, "values": {"refractive_index_at_long_wavelengths": 1.8, "electronic_permittivity": 3.25, "refractive_index_at_589_nm": 1.86, "refractive_index_at_589_nm_by_polarisation": {"at 21° from c": 1.57, "at 22° from b": 1.94, "at 27° from a": 2.04}, "birefringence_at_long_wavelengths": 0.403, "birefringence_at_589_nm": 0.465, "abbe_number": 17, "onset_of_direct_absorption_at_1_per_μm_eV": 3.83, "onset_above_band_gap_eV": 0.02, "onset_of_direct_absorption_at_10_per_μm_eV": 3.89, "direct_absorption_at_589_nm_per_μm": 0, "efficiency_of_an_ideal_solar_cell_0.5_μm_thick_by_direct_absorption_percent": 0.2}, "ground_state": {"method": "r²SCAN+rVV10", "program": "our DFT code", "energy_above_hull_meV_per_atom": 161, "magnetic_order_without_4f_moments": "none"}, "notes_on_the_results": {"notes": ["Every transition is moved up by 0.82 eV, which makes the least direct gap 3.83 eV, as in HSE06. That is also its band gap, to within 0.02 eV.", "The transition across r²SCAN+rVV10's least direct gap, at the zone-boundary point k = (0.5, 0.5, 0.5), is forbidden or nearly so: its Kane energy 2|p|²/m is under 0.01 eV. The first transition at that point whose mean Kane energy is 1 eV or more lies 0.67 eV higher. But absorption is strong just above that gap, so the transition across the least direct gap doesn't describe the edge.", "Some polarisation reaches 1 per μm at 3.83 eV, and at 4.12 eV all of them do, a spread of 0.29 eV. The first polarisation lies at 10° from a and the last nearly perpendicular to the ab plane, 88° apart.", "Up to 11 eV, the mean ε₂, smoothed by 0.1 eV, has peaks of 3.8 at 4.7 eV, 1.6 at 8.0 eV and 1.9 at 9.4 eV.", "Local fields would lower the index and the absorption most for light polarised perpendicular to its chains. The 4f electrons of Nd are held in the core, so every transition from or to them is missing, and the real crystal can absorb light below these onsets.", "The remaining notes are on the crystal's structure and ground state.", "The crystal's relaxation moved far from the starting structure.", "Its volume ends 5% smaller than in the measured structure from which it began. The calculation leaves out thermal and zero-point expansion."]}, "run_times": {"this_property": ["Our DFT code, HSE06 single point with band energies (78 atoms, 12 k-points, bands at 7 k-points): 9.6 min on 32 vCPUs (AMD EPYC).", "Our DFT code, r²SCAN+rVV10 single point with independent-particle optics (78 atoms, 3×3×3 k-mesh, 350 bands, k·p interpolation between the k-points): 69 s on 16 vCPUs (AMD EPYC).", "Our DFT code, r²SCAN+rVV10 single point with independent-particle optics (78 atoms, 3×3×3 k-mesh, 1 k-point for the optics, 119 empty bands): 59 s on 16 vCPUs (AMD EPYC).", "Together these used 5.7 vCPU-hours."]}}